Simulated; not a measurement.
{"formula": "LaNb2Al4", "space_group": "I4/mmm", "property": "optical response and colour of a metal", "method": {"name": "r²SCAN", "program": "dft", "known_error": "In our tests on 21 metals, its reflectance near 633 nm missed the measured one by 4 percentage points in the median, but by 19 to 28 in copper, TiN and AuAl₂, and in an earlier test by 38 in VN."}, "notes": ["The spectrum is that of independent particles, without local fields or spin–orbit coupling. The free electrons' damping isn't calculated, but taken as 0.1 eV. The transitions between bands are smeared by 0.1 eV, and their lifetimes, which would smooth peaks and dips, are left out.", "A reflectance is a flat surface's at normal incidence, and the colour is that of its mirror reflection in daylight. They and ε are means over polarisations. The film is free-standing and has that mean ε, and the sunlight is AM1.5G. The sphere is far smaller than the wavelength, and a value for a range is a mean over photon energy. The dip is the lowest clear local minimum from 390 to 750 nm, and its place is only rough.", "r²SCAN misplaces the f levels of La, so the transitions from or to them are unreliable.", "The lowest plasmon is taken as the first energy at which ε₁ rises through zero with an ε₂ under 2, or under 5 if that zero is sharp. The strongest peak of energy loss can lie far higher. Over 8 eV ε₁ often grazes zero, so the plasmon can be many eV wide, and another zero could have counted. Its energy hasn't been tested against measurement."], "structure": {"cell": {"a": 7.046, "c": 5.469}, "sites": [["La", "2a", 0, 0, 0], ["Nb", "4d", 0, 0.5, 0.25], ["Al", "8h", 0.308, 0.308, 0]], "relaxed_in": "r²SCAN", "starting_structure": "a calculated one from the Alexandria database"}, "values": {"unscreened_plasma_energy_of_free_electrons_eV": 3.66, "least_unscreened_plasma_energy_over_polarisations_eV": 3.33, "polarisation_of_plasmon_and_onset": "along c", "lowest_plasmon_eV": 15.39, "interband_onset_eV": null, "reflectance_percent": {"450 nm": 56, "550 nm": 51, "633 nm": 48, "650 nm": 49}, "permittivity_at_633_nm": {"ε1": 4.2, "ε2": 17}, "dip_in_reflectance": {"wavelength_nm": 610, "reflectance_percent": 47}, "interband_ε2": {"0.5 eV": 55, "0.75 eV": 41, "1 eV": 34, "1.25 eV": 24, "1.5 eV": 23, "2 eV": 17, "3 eV": 15, "5 eV": 9.5}, "colour_CIELAB": {"L*": 77, "a*": -2, "b*": -5, "C*": 6}, "sunlight_absorbed_by_an_opaque_piece_percent": 44, "daylight_through_a_10_nm_film_percent": 21, "width_of_hyperbolic_range_eV": 0.0, "absorption_of_a_small_sphere_in_water_um2_per_um3": {"400 to 700 nm": 13, "700 to 1350 nm": 5.4}, "mean_interband_ε2_from_800_to_2500_nm": 33}, "ground_state": {"method": "r²SCAN", "program": "dft", "energy_above_hull_meV_per_atom": 64, "magnetic_order": "none"}, "notes_on_the_results": {"notes": ["The free electrons' plasma energy is 3.66 eV (3.3 across c and 4.2 along c). The plasmon is given for light polarised along c, where the crystal conducts best. That polarisation's ε₁ first rises through zero at 1.33 eV, but with an ε₂ of 25 that is too damped to count as a plasmon. The lowest zero that is sharp, or has little loss, is the plasmon at 15.39 eV.", "Up to 8 eV, the mean ε₂ of the transitions between bands has local peaks of 25 at 2.4 eV and 11 at 6.4 eV. For light polarised along c, the ε₂ of the transitions between bands is already over 1 at 0.3 eV, the lowest energy that is looked at, so no onset is given. A clear window, in which it stays under 1 just above the plasmon, is looked for only where the plasmon lies under 5 eV.", "At 633 nm, depending on the polarisation, it reflects 47% across c and 49% along c, a contrast of 3 points by the unrounded values.", "The absorption of a small sphere of it in water has no strong, clear peak between 0.5 and 5 eV, but rises to 55 μm² per μm³ by 5 eV. The sphere's plasmon needs ε₁ near −3.5 and a small ε₂.", "From 6.02 eV to 6.36 eV, ε₁ is negative for one polarisation and positive for another, and that is the widest of several such stretches. But to count as hyperbolic it has to be larger in size than ε₂ in both, and no such range is 0.05 eV wide. Within that stretch it comes nearest at 6.24 eV, where ε is 1.0 + 9.2i across c and −2.3 + 9.8i along c."]}, "run_times": {"this_property": ["r²SCAN single point with independent-particle optics (7 atoms, 8×8×8 k-mesh, 87 bands, k·p interpolation between the k-points): 79 s on 4 vCPUs (Intel Xeon)."]}}